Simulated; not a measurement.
{"material": "amorphous SiO₂/largely crystalline HfO₂ with an oxide layer of W", "family": "dipole layers between amorphous silica and largely crystalline hafnia", "design": {"dopant": "W", "codopant": null, "share": 50}, "added_cations_1e14_per_cm2": {"W": 7.26}, "method": "Learned potentials made this structure. NEP89 quenched the two films, and PET-MAD relaxed them, and then, with every mass set to 25 u, melted the middle of the stack at 5000 K, held it at 3200 K for 4.5 ps, cooled it to 1400 K in 9 ps and then to 100 K, and relaxed it. r²SCAN at 500 eV (PAW, Γ point, dipole correction) then relaxed it for up to 12 steps, towards 0.12 eV/Å. Atoms tagged 0 stayed where the potentials put them, and those tagged 2 moved as one body. The undoped stacks' and crystalline oxides' values were calculated beforehand in the DFT code, with the same PAW files. A threshold shift is the vacuum step of a blank, which is the same stack with a layer of HfO₂, less this stack's.", "check_against_measurements": "This method missed its check: for six elements, differences between mean shifts were 0.32 V off, where 0.25 was allowed and predicting no change gives 0.44. That supports a large change's direction, and not its size. The other quantities are unchecked. No measured shift was compared for W.", "limits": "There is no silicon channel, gate metal or fixed charge, and the layer was put at the interface by hand. The potentials have no explicit long-range electrostatics. PET-MAD's energies favour large dipoles more than r²SCAN's do, so it probably exaggerates differences between layers. The slab's free faces can set its gap. The melt's height is fixed by an assumed volume for each oxide, which the added thickness mostly repeats.", "note": "This is one small glass. Its step scatters from glass to glass by 0.6 to 1.2 V, depending on the layer, so only the mean of many is a prediction. A state's shares are as the DFT code divides it among the atoms, and another division would give other shares.", "zero_of_the_shifts": "The blank only adds HfO₂ to HfO₂, which should shift nothing, yet its vacuum step lies 0.26 ± 0.05 V from that of the stack with no layer, for an unknown cause. So the zero of these shifts is unsure by about that much, and those from the blank were mostly more negative than the measured ones. This layer's mean shift is negative from the blank and positive from the stack with no layer, so the calculation doesn't show which way it moves a threshold.", "threshold_shift_of_all_cells_V": {"mean": -0.239, "standard_error": 0.08, "cells": 127, "mean_from_the_stack_with_no_layer": 0.022}, "r2SCAN": {"vacuum_step_hafnia_less_silica_eV": -0.435, "slab_gap_eV": 2.717, "highest_filled_state_shares": {"O": 0.95, "Si": 0.0, "Hf": 0.05, "W": 0.0}, "lowest_empty_state_shares": {"O": 0.39, "Si": 0.01, "Hf": 0.02, "W": 0.58}, "threshold_shift_V": -1.471, "largest_force_left_eV_per_angstrom": 0.107, "dopants": {"W": {"effective_coordination_number": 4.69, "oxygen_bond_angstrom": 1.846, "share_of_its_oxygens_on_Si": 0.13, "share_of_its_oxygens_on_Hf": 0.48}}, "Si_O_Si_bridges": 45, "oxygens_on_one_Si": 6, "O_O_bonds": 0}, "structure_from_the_learned_potentials": {"cell_angstrom": [10.5, 10.5, 31.0], "elements": "O O O O O Si O Si O O O O Si O Si O Si O Si O O O O Si O Si Si Si O Si O O O Si O Si Si O Si Si O O Si O O Si O Si O O O O O O O Si Si O O O O Si O O O O O O Si O O Si O Hf O O O O Hf Hf O O Hf O O Hf O O Hf O Hf O O O O O Hf O Hf O O O O O O O Hf O O O Hf Hf Hf O O Hf O Hf Hf O O O Hf Hf Hf O O O O O O Hf Hf Hf O O Hf O O O O O O Hf W O O O W O O O O O O W W W O O O O O W O O O W O O O O O O W O", "tags": "00010111010101100110000000010110111000000010110111001100010111111011110112222121121122112121222212112222122121122112121222111122211211121111121211111111111111111111111111111111", "positions_angstrom": [[1.98, 3.914, 8.06], [7.871, 2.614, 8.178], [5.545, 5.747, 6.682], [5.229, 8.077, 10.495], [4.013, 0.08, 6.102], [1.037, 1.715, 12.101], [3.701, 5.426, 10.496], [0.497, 4.827, 11.659], [9.98, 6.447, 5.3], [9.623, 5.563, 11.967], [4.756, 4.007, 8.449], [6.974, 1.719, 11.685], [0.583, 4.335, 8.789], [6.927, 9.939, 9.962], [4.064, 8.594, 11.465], [0.914, 9.46, 9.039], [7.845, 2.907, 6.563], [0.49, 3.226, 11.911], [2.07, 10.435, 9.661], [8.814, 4.104, 6.042], [8.344, 1.584, 5.727], [6.611, 7.559, 8.359], [1.002, 4.284, 5.646], [5.262, 9.753, 6.718], [1.362, 9.98, 6.526], [8.335, 0.04, 6.25], [10.143, 5.045, 6.14], [8.496, 5.576, 13.108], [5.351, 8.254, 6.094], [3.796, 2.92, 12.447], [0.144, 0.86, 13.092], [2.798, 0.661, 8.353], [9.251, 5.084, 14.463], [7.699, 0.338, 11.087], [2.362, 9.976, 13.997], [9.176, 7.733, 5.938], [5.084, 4.227, 6.88], [10.095, 8.07, 7.235], [2.203, 3.553, 6.472], [0.196, 9.522, 7.591], [6.27, 3.27, 6.312], [4.989, 9.603, 8.305], [8.311, 8.679, 13.456], [9.394, 0.018, 7.505], [8.914, 0.992, 10.197], [4.536, 4.102, 10.03], [2.123, 1.965, 6.167], [3.241, 5.734, 12.042], [8.023, 9.781, 12.275], [5.959, 4.08, 10.77], [6.756, 10.362, 6.589], [8.835, 9.25, 5.321], [3.581, 7.298, 12.303], [2.681, 6.907, 15.268], [10.26, 2.956, 8.962], [2.582, 0.539, 6.754], [6.294, 7.138, 6.812], [2.999, 9.458, 10.597], [7.734, 7.048, 6.131], [3.906, 4.477, 12.903], [8.436, 3.528, 10.564], [7.175, 3.37, 11.544], [3.873, 8.021, 17.603], [1.69, 5.571, 12.434], [1.417, 1.021, 10.679], [10.331, 5.324, 7.743], [3.782, 2.854, 10.812], [0.846, 5.127, 10.122], [8.851, 2.441, 9.451], [2.512, 1.951, 12.877], [3.7, 4.014, 6.064], [6.007, 8.79, 9.279], [6.858, 7.281, 20.073], [1.782, 7.388, 24.172], [5.28, 0.705, 25.7], [0.032, 1.018, 23.874], [5.279, 3.512, 25.638], [8.772, 7.564, 21.931], [8.783, 2.138, 24.167], [7.214, 2.999, 18.346], [5.227, 2.811, 17.84], [1.78, 0.705, 25.695], [2.053, 6.279, 20.22], [1.491, 7.058, 18.387], [5.284, 8.765, 25.646], [5.283, 7.389, 24.177], [7.368, 9.07, 14.761], [0.654, 9.15, 16.74], [3.533, 10.053, 25.272], [1.766, 7.647, 21.71], [0.034, 10.055, 25.27], [8.846, 2.366, 22.044], [3.532, 1.019, 23.88], [8.782, 5.952, 25.697], [5.277, 5.951, 25.7], [7.036, 8.797, 23.695], [1.796, 1.083, 20.404], [0.032, 6.271, 23.878], [7.052, 8.722, 21.563], [9.186, 6.009, 18.052], [1.78, 5.951, 25.693], [3.532, 6.272, 23.877], [1.778, 3.512, 25.633], [7.031, 6.273, 23.884], [3.908, 7.689, 20.009], [3.525, 3.541, 23.683], [0.029, 4.801, 25.262], [5.975, 9.545, 19.954], [0.032, 8.792, 23.692], [5.406, 7.46, 15.283], [0.13, 3.935, 21.623], [3.528, 4.802, 25.264], [5.281, 2.137, 24.171], [9.894, 7.972, 19.574], [1.587, 10.104, 21.906], [7.033, 10.055, 25.276], [5.273, 2.317, 22.122], [1.781, 2.137, 24.164], [6.967, 3.602, 21.532], [1.785, 8.763, 25.641], [8.781, 3.513, 25.636], [0.027, 3.543, 23.679], [0.45, 10.253, 14.763], [3.766, 3.59, 21.592], [10.377, 9.034, 21.402], [3.452, 10.493, 20.28], [7.03, 3.546, 23.685], [7.032, 1.022, 23.886], [8.784, 8.764, 25.649], [8.62, 8.512, 17.234], [2.271, 3.287, 17.251], [7.03, 4.802, 25.269], [9.021, 1.33, 20.278], [3.394, 9.044, 21.57], [0.14, 2.598, 20.198], [8.787, 0.706, 25.697], [8.695, 6.164, 20.136], [1.89, 2.327, 22.05], [5.334, 4.754, 21.394], [8.544, 10.113, 21.422], [0.065, 10.492, 20.022], [3.541, 8.795, 23.69], [2.092, 4.847, 21.653], [8.783, 7.391, 24.177], [5.428, 8.124, 18.957], [3.472, 5.159, 19.274], [7.064, 2.055, 20.142], [7.746, 4.086, 16.686], [0.488, 1.978, 16.855], [1.24, 1.212, 18.242], [4.82, 1.978, 13.29], [9.82, 8.834, 13.976], [6.181, 6.891, 17.745], [6.062, 9.276, 17.47], [7.8, 6.541, 15.848], [3.681, 3.711, 18.169], [9.13, 5.174, 16.335], [7.085, 8.15, 16.361], [9.784, 0.875, 16.039], [5.222, 8.146, 22.166], [0.171, 5.517, 20.255], [4.226, 5.066, 16.811], [10.351, 3.765, 16.613], [4.056, 6.813, 16.27], [7.94, 7.117, 13.077], [7.438, 4.35, 12.82], [8.888, 1.933, 18.282], [0.005, 7.76, 17.637], [7.479, 4.529, 19.552], [4.699, 0.066, 15.261], [4.702, 9.661, 12.57], [10.477, 6.668, 16.174], [1.612, 1.478, 15.564], [8.713, 4.862, 21.71], [3.941, 0.322, 13.784], [3.252, 2.696, 19.728]]}, "structure_after_r2SCAN": {"cell_angstrom": [10.5, 10.5, 31.0], "elements": "O O O O O Si O Si O O O O Si O Si O Si O Si O O O O Si O Si Si Si O Si O O O Si O Si Si O Si Si O O Si O O Si O Si O O O O O O O Si Si O O O O Si O O O O O O Si O O Si O Hf O O O O Hf Hf O O Hf O O Hf O O Hf O Hf O O O O O Hf O Hf O O O O O O O Hf O O O Hf Hf Hf O O Hf O Hf Hf O O O Hf Hf Hf O O O O O O Hf Hf Hf O O Hf O O O O O O Hf W O O O W O O O O O O W W W O O O O O W O O O W O O O O O O W O", "tags": "00010111010101100110000000010110111000000010110111001100010111111011110112222121121122112121222212112222122121122112121222111122211211121111121211111111111111111111111111111111", "positions_angstrom": [[1.98, 3.914, 8.06], [7.871, 2.614, 8.178], [5.545, 5.747, 6.682], [5.252, 8.147, 10.535], [4.013, 0.08, 6.102], [0.99, 1.749, 12.085], [3.657, 5.454, 10.464], [0.452, 4.867, 11.656], [9.98, 6.447, 5.3], [9.582, 5.599, 11.977], [4.756, 4.007, 8.449], [6.936, 1.759, 11.628], [0.583, 4.335, 8.789], [6.955, 9.973, 9.896], [4.055, 8.639, 11.484], [0.914, 9.46, 9.039], [7.845, 2.907, 6.563], [0.456, 3.264, 11.888], [2.059, 10.45, 9.666], [8.814, 4.104, 6.042], [8.344, 1.584, 5.727], [6.611, 7.559, 8.359], [1.002, 4.284, 5.646], [5.262, 9.753, 6.718], [1.362, 9.98, 6.526], [8.335, 0.04, 6.25], [10.143, 5.045, 6.14], [8.418, 5.644, 13.083], [5.351, 8.254, 6.094], [3.744, 2.959, 12.433], [0.059, 0.905, 13.041], [2.798, 0.661, 8.353], [9.092, 5.178, 14.474], [7.676, 0.376, 11.055], [2.284, 10.14, 14.129], [9.176, 7.733, 5.938], [5.084, 4.227, 6.88], [10.095, 8.07, 7.235], [2.203, 3.553, 6.472], [0.196, 9.522, 7.591], [6.27, 3.27, 6.312], [4.989, 9.603, 8.305], [8.212, 8.746, 13.448], [9.394, 0.018, 7.505], [8.918, 1.03, 10.207], [4.492, 4.124, 10.02], [2.123, 1.965, 6.167], [3.198, 5.771, 12.01], [7.957, 9.821, 12.239], [5.914, 4.106, 10.752], [6.756, 10.362, 6.589], [8.835, 9.25, 5.321], [3.554, 7.325, 12.275], [2.423, 7.268, 15.268], [10.26, 2.956, 8.962], [2.582, 0.539, 6.754], [6.294, 7.138, 6.812], [3.0, 9.486, 10.59], [7.734, 7.048, 6.131], [3.856, 4.518, 12.875], [8.406, 3.576, 10.536], [7.141, 3.41, 11.511], [3.647, 8.387, 17.57], [1.65, 5.616, 12.415], [1.406, 1.044, 10.672], [10.331, 5.324, 7.743], [3.727, 2.885, 10.797], [0.806, 5.147, 10.115], [8.844, 2.468, 9.456], [2.462, 1.992, 12.875], [3.7, 4.014, 6.064], [6.018, 8.805, 9.279], [6.643, 7.52, 19.992], [1.549, 7.623, 24.126], [5.046, 0.94, 25.654], [-0.202, 1.253, 23.827], [5.045, 3.747, 25.592], [8.544, 7.779, 21.874], [8.55, 2.372, 24.121], [6.96, 3.185, 18.312], [4.964, 3.068, 17.78], [1.546, 0.94, 25.649], [1.773, 6.475, 20.18], [1.294, 7.115, 18.262], [5.05, 9.0, 25.6], [5.05, 7.624, 24.13], [7.196, 9.167, 14.68], [0.512, 9.3, 16.727], [3.3, 10.288, 25.225], [1.521, 7.871, 21.638], [-0.2, 10.29, 25.223], [8.629, 2.578, 21.986], [3.298, 1.254, 23.834], [8.549, 6.187, 25.651], [5.044, 6.186, 25.653], [6.803, 9.032, 23.648], [1.576, 1.285, 20.374], [-0.202, 6.506, 23.831], [6.828, 8.94, 21.523], [8.939, 6.155, 18.026], [1.547, 6.186, 25.647], [3.298, 6.507, 23.831], [1.545, 3.747, 25.586], [6.798, 6.508, 23.838], [3.691, 7.872, 19.958], [3.292, 3.776, 23.636], [-0.204, 5.036, 25.216], [5.728, 9.769, 19.927], [-0.202, 9.027, 23.645], [5.149, 7.684, 15.259], [-0.109, 4.115, 21.579], [3.294, 5.037, 25.217], [5.047, 2.372, 24.124], [9.743, 8.14, 19.518], [1.37, 10.326, 21.887], [6.8, 10.29, 25.229], [5.024, 2.552, 22.062], [1.547, 2.372, 24.118], [6.72, 3.801, 21.495], [1.552, 8.998, 25.595], [8.547, 3.748, 25.59], [-0.207, 3.778, 23.633], [0.301, 10.391, 14.791], [3.529, 3.859, 21.541], [10.168, 9.244, 21.37], [3.199, 10.656, 20.199], [6.796, 3.781, 23.638], [6.799, 1.257, 23.84], [8.55, 8.999, 25.603], [8.424, 8.64, 17.172], [1.992, 3.454, 17.292], [6.797, 5.037, 25.222], [8.794, 1.528, 20.226], [3.164, 9.241, 21.52], [-0.092, 2.8, 20.133], [8.553, 0.941, 25.651], [8.461, 6.35, 20.114], [1.644, 2.561, 22.001], [5.129, 4.992, 21.386], [8.311, 10.32, 21.364], [-0.16, 10.694, 20.004], [3.307, 9.03, 23.644], [1.83, 5.084, 21.644], [8.55, 7.626, 24.131], [5.196, 8.358, 18.922], [3.243, 5.31, 19.377], [6.831, 2.246, 20.091], [7.474, 4.238, 16.629], [0.185, 2.126, 16.858], [0.985, 1.355, 18.207], [4.78, 2.034, 13.265], [9.696, 8.945, 14.012], [5.88, 7.092, 17.68], [5.926, 9.464, 17.429], [7.563, 6.679, 15.797], [3.411, 3.928, 18.166], [8.871, 5.321, 16.337], [6.868, 8.298, 16.308], [9.546, 0.957, 16.015], [4.998, 8.356, 22.112], [-0.081, 5.676, 20.198], [3.829, 5.359, 16.851], [10.093, 3.93, 16.64], [3.779, 7.115, 16.286], [7.875, 7.186, 13.032], [7.378, 4.407, 12.773], [8.666, 2.134, 18.214], [-0.188, 7.911, 17.586], [7.234, 4.72, 19.504], [4.652, 0.231, 15.288], [4.617, 9.696, 12.625], [10.209, 6.839, 16.123], [1.319, 1.703, 15.537], [8.466, 5.076, 21.679], [3.873, 0.406, 13.81], [3.034, 2.864, 19.708]]}, "run_times": ["melt and quench of 2 cells with the learned potential PET-MAD, 64 runs (176 atoms): 2,266 to 5,828 s each on 4 vCPUs (AMD EPYC, Intel Xeon).", "r²SCAN relaxation, 126 runs (176 atoms): 113 to 816 s each on 16 vCPUs (AMD EPYC, Intel Xeon).", "HSE06 single point, 4 runs (176 atoms): 574 to 992 s each on 16 vCPUs (AMD EPYC, Intel Xeon).", "r²SCAN relaxation (176 atoms): 554 s on 16 vCPUs (AMD EPYC)."]}